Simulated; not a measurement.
{"formula": "LaNiRhSbP", "space_group": "P4/nmm", "property": "electric field gradients and quadrupole couplings", "method": {"name": "r²SCAN", "program": "our DFT code", "known_error": "In our tests on 74 crystals, 83 quadrupole couplings of various elements lay typically 10% from the measured ones, and within 25% four times in five, though small ones can be far off."}, "notes": ["The gradients are for atoms at rest. Vzz is the tensor's principal value of largest size. A coupling is the size of eQVzz/h, for the isotope's tabulated quadrupole moment Q (Stone, IAEA, INDC(NDS)-0833, 2021).", "Spin–orbit coupling is left out, which can move the gradients at and beside Sb. In our tests it moved some heavy elements' by next to nothing, and Bi's in Bi₂Se₃ by over half.", "The gradient at Ni is less sure than the known error says. In our repeats of gradients over 0.3 × 10²¹ V/m² that passed our other checks, our DFT code's and VASP's sizes differed by over a quarter at 17 of 48 sites of Ni and 12 of 44 of Ir, against 4% of all others."], "caution": "Some of these results are doubtful; see the notes after them.", "structure": {"origin_choice": 2, "cell": {"a": 4.364, "c": 9.882}, "sites": [["La", "2c", 0.25, 0.25, 0.2675], ["Ni", "2a", 0.75, 0.25, 0], ["Rh", "2c", 0.25, 0.25, 0.5947], ["Sb", "2c", 0.25, 0.25, 0.8681], ["P", "2b", 0.75, 0.25, 0.5]], "relaxed_in": "r²SCAN", "starting_structure": "a calculated one from the Open Quantum Materials Database"}, "values": {"sites": {"La": {"Vzz_1e21_V_per_m2": -1.97, "asymmetry": 0.0, "isotope": "139La", "quadrupole_coupling_size_MHz": 9.8, "highest_NQR_line_MHz": 2.1}, "Ni": {"Vzz_1e21_V_per_m2": -0.63, "asymmetry": 0.0, "isotope": "61Ni", "quadrupole_coupling_size_MHz": 2.47, "highest_NQR_line_MHz": 1.23}, "Rh": {"Vzz_1e21_V_per_m2": -2.86, "asymmetry": 0.0}, "Sb": {"Vzz_1e21_V_per_m2": 5.42, "asymmetry": 0.0, "Vzz_axis": "along c (towards a neighbouring Rh)", "isotope": "121Sb", "quadrupole_coupling_size_MHz": 71.2, "highest_NQR_line_MHz": 21.4}, "P": {"Vzz_1e21_V_per_m2": -3.19, "asymmetry": 0.0}}}, "ground_state": {"method": "r²SCAN", "program": "our DFT code", "energy_above_hull_meV_per_atom": 23, "magnetic_order": "none"}, "notes_on_the_results": {"notes": ["By Löwdin's projections, Sb's p orbital along the axis of Vzz holds 1.20 electrons, and the two across it 1.26 each on average. These counts move charge from anions to cations, so they compare only between sites with like neighbours, and to about 0.03 electron. In our tests an imbalance of under 0.2 electron followed the gradient poorly.", "At La, Ni, Rh and P, a coarser mesh of k-points may change the gradient by up to a quarter, or by 0.04 × 10²¹ V/m² where it is small."]}, "run_times": {"this_property": ["Our DFT code, r²SCAN single point with electric field gradients (10 atoms, 2,028 k-points): 23 s on 16 vCPUs (AMD EPYC).", "Our DFT code, r²SCAN single point with electric field gradients (10 atoms, 968 k-points): 26 s on 4 vCPUs (AMD EPYC).", "Our DFT code, r²SCAN single point (10 atoms, 486 k-points): 32 s on 4 vCPUs (AMD EPYC).", "Together these used 10 vCPU-minutes."]}}